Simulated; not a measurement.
{"formula": "Rh2Pt8Sb", "space_group": "C2/m", "property": "plasma frequency and Fermi velocity", "method": {"name": "r²SCAN", "program": "The DFT code and BoltzTraP2 26.3.1", "known_error": "In our tests on 28 metals, its plasma frequencies missed the measured ones by 13% in the median and were mostly too high, most of all in the magnets Fe and FeSn, at 1.7 and 2.6 times the measured."}, "notes": ["BoltzTraP2 interpolated the bands from 7192 irreducible k-points. The sums over the Fermi surface are at 300 K, without spin–orbit coupling. The plasma frequency is Drude's, unscreened. All electrons are taken to have one mean free path λ, which isn't calculated. Correlations that make electrons heavier are left out.", "These are the figures of the magnetic order that is given, and can change much with that order.", "The remaining notes are on the crystal's structure and ground state.", "The magnetic orders were compared without spin–orbit coupling, which is strong on Rh, and can change which is lowest.", "r²SCAN can give a metal moments that are too large, or that the real one lacks, and can choose the wrong order."], "values": {"plasma_frequency_eV": 3.5, "rms_fermi_velocity_1e5_m_per_s": 2.61, "resistivity_times_mean_free_path_1e-16_ohm_m2": 12.1, "lowest_plasma_frequency_eV": 3.21, "highest_plasma_frequency_eV": 3.87, "resistivity_times_mean_free_path_along_best_axis_1e-16_ohm_m2": 9.58, "resistivity_times_mean_free_path_along_worst_axis_1e-16_ohm_m2": 15.2, "spin_polarisation_of_current_percent": 22}, "structure": {"cell": {"a": 14.262, "b": 3.957, "c": 6.259, "beta": 105.09}, "sites": [["Rh", "4i", 0.2748, 0, 0.3675], ["Pt", "4i", 0.0944, 0, 0.4545], ["Pt", "4i", 0.1835, 0, 0.9147], ["Pt", "4i", 0.3604, 0, 0.8093], ["Pt", "4i", 0.4524, 0, 0.2743], ["Sb", "2a", 0, 0, 0]], "relaxed_in": "r²SCAN", "starting_structure": "a calculated one from the Alexandria database"}, "ground_state": {"method": "r²SCAN", "program": "dft", "energy_above_hull_meV_per_atom": 60, "magnetic_order": "ferromagnetic"}, "notes_on_the_results": {"notes": ["The plasma frequency is 3.87 eV along b, 3.40 at 14° from c and 3.21 at 14° from the normal to the bc plane, with a root mean square of 3.50.", "The resistivity times λ is 9.58 × 10⁻¹⁶ Ω m² along b, 12.9 at 9° from c and 15.2 at 9° from the normal to the bc plane, with a harmonic mean of 12.1.", "The mean plasma frequency is 2.74 eV for the majority spin and 2.18 eV for the minority spin, which add in squares. In these sums the two spins have 0.48 and 0.59 states per eV and atom, with root-mean-square velocities of 3.05 and 2.19 × 10⁵ m/s. With one relaxation time, the current's spin polarisation is 22%, in favour of the majority spin."]}, "run_times": {"this_property": ["r²SCAN single point with band energies, 30 runs (11 atoms, 588 k-points, spin-polarised): from 32 s (bands at 449 k-points) to 2.8 min (bands at 364 k-points) on 16 vCPUs, summing to 45 min.", "BoltzTraP2, band interpolation and Boltzmann transport, 4 runs (11 atoms): from 6 s (17 bands, 128 irreducible k-points) to 37 s (19 bands, 2,691 irreducible k-points) on 4 vCPUs (AMD EPYC), summing to 61 s.", "BoltzTraP2, band interpolation and Boltzmann transport (11 atoms, 19 bands, 7,192 irreducible k-points): 2.3 min on 32 vCPUs (Intel Xeon).", "Together these used 13 vCPU-hours."]}}